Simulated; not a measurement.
{"formula": "Y3As2Se", "space_group": "P-3m1", "property": "relaxed structure and formation energy", "method": {"name": "r²SCAN", "program": "dft", "known_error": "On compounds other than oxides and halides in our tests, it missed measured formation enthalpies by 0.06 eV per atom and volumes by 1.6% on average. Its competing phases and elements may have used any of our builds. Put on one zero, their energies agreed within 0.13 meV per atom in nine of ten, but about one magnetic run in fifty ended in another state."}, "notes": ["A learned potential took the relaxation's first steps, and DFT finished it. No distortion of lower symmetry was looked for, except any that an order of spins or orbitals brings, so the crystal may be unstable against one.", "The hull is built from a list of measured and predicted phases of these elements, in the same method. Most of those were relaxed by a learned potential and then loosely by DFT, which in a few left the potential's cell as it was.", "In our tests the cohesive energies of 22 transition metals missed by 0.4 eV per atom on average, and a compound carries its elements' errors in proportion.", "The states at the Fermi level are averaged over about 0.1 eV.", "A label such as Y1 counts that element's sites, in the structure's order.", "The formation energy is relative to hcp Y (ferromagnetic in r²SCAN, unlike the real metal; the moments lower that metal by about 40 meV per Y atom), black As (not its usual form) and trigonal Se."], "values": {"formation_energy_eV_per_atom": -1.944, "energy_above_hull_meV_per_atom": 8, "cohesive_energy_eV_per_atom": 5.38, "band_gap_eV": 0.0, "states_at_fermi_level_per_eV_per_atom": 0.24, "unenhanced_sommerfeld_coefficient_mJ_per_K2_per_mol_of_atoms": 0.56, "density_g_per_cm3": 5.6, "volume_Å3_per_atom": 24.5, "magnetic_order": "none", "dimensions_of_bonding": 3, "is_polar": false, "nearest_neighbours_Å": {"Y–As": 2.83, "Y–Se": 2.97}, "neighbours": {"Y1": "6 As at 2.91 Å [YAs₆ octahedron]", "Y2": "3 As at 2.83 Å and 3 Se at 2.97 Å [YAs₃Se₃ octahedron]", "As": "6 Y (3 at 2.83 and 3 at 2.91 Å)", "Se": "6 Y at 2.97 Å"}, "lowest_mixture_of_other_formulas": [{"formula": "Y4As3Se", "space_group": "I4/mmm", "share_of_atoms": 0.667, "formation_energy_eV_per_atom": -1.926, "structure_is_from": "Alexandria"}, {"formula": "Y2AsSe", "space_group": "R-3m", "share_of_atoms": 0.333, "formation_energy_eV_per_atom": -1.984, "structure_is_by_analogy": true}], "energy_above_that_mixture_meV_per_atom": 2}, "structure": {"cell": {"a": 4.105, "c": 10.071}, "sites": [["Y", "1a", 0, 0, 0], ["Y", "2d", "1/3", "2/3", 0.3217], ["As", "2d", "1/3", "2/3", 0.8327], ["Se", "1b", 0, 0, 0.5]], "relaxed_in": "r²SCAN", "before_relaxation": {"source": "a calculated one from the Open Quantum Materials Database", "space_group": "P-3m1", "cell": {"a": 4.109, "c": 10.078}, "sites": [["Y", "1a", 0, 0, 0], ["Y", "2d", "1/3", "2/3", 0.3229], ["As", "2d", "1/3", "2/3", 0.8329], ["Se", "1b", 0, 0, 0.5]]}}, "notes_on_the_results": {"notes": ["Through its 6 As, Y1 shares edges with 12 Y, and corners with 6 Y (Y–As–Y 178°). Through its 3 As and 3 Se, Y2 shares edges with 12 Y, and corners with 6 Y (Y–As/Se–Y 178 to 180°).", "The crystal lies 8 meV per atom above another structure of this formula, one from OQMD in space group Immm. That structure has a formation energy of −1.952 eV per atom and 24.4 Å³ per atom, and is listed with 6 atoms in its primitive cell. On its own mesh of k-points, that structure's gap is zero in r²SCAN.", "No lower state came from starting with parallel spins."]}, "run_times": {"relaxation_and_ground_state": ["The learned potential PET-MAD, first guess at the structure, which DFT may not use (6 atoms): 11 s on 4 vCPUs (AMD EPYC).", "r²SCAN single point, 5 runs (6 atoms): from 7 s (243 k-points, spin-polarised, light settings) to 12 s (576 k-points) on 4 vCPUs (AMD EPYC), summing to 44 s.", "r²SCAN relaxation (6 atoms, 243 k-points, 5 steps): 14 s on 4 vCPUs (AMD EPYC).", "r²SCAN single point with band energies (6 atoms, 400 k-points, bands at 206 k-points): 14 s on 4 vCPUs (AMD EPYC).", "Together these used 5.5 vCPU-minutes."]}}